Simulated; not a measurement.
{"molecule": "ZrCl2Br2", "what": "The cross section and rate for the ionisation of dibromodichlorozirconium by electrons, with its polarisability, in the gas", "formula": "Br2Cl2Zr", "about": "Each species is calculated as one molecule in vacuum, in its lowest form found. Molecules are chosen to fill series, and some have never been made.", "series": ["The ions of MCl2Br2, in the gas", "The ions of ZrCl2X2, in the gas", "The ions of ZrClₙBr2, in the gas", "The ions of ZrCl₄₋ₙBrₙ, in the gas", "The ions of ZrCl2Brₙ, in the gas"], "method": {"structure": "The lowest form found of the neutral, a singlet, from starts that the learned potential OrbMol-v2 proposed. It was relaxed in ωB97X-D3(BJ), in PySCF.", "cross_section": "The binary-encounter-Bethe (BEB) model of Kim and Rudd (Phys. Rev. A 50, 3954), a formula with no fitted constant, on the binding and kinetic energies of Hartree–Fock orbitals from PySCF 2.15.1. Those are in def2-TZVP. The level with the largest share (94%) of the orbital that ωB97X-D3(BJ)'s ion lacks is moved to ωB97M-V's vertical ionisation energy, as is any that lies above that, and the others keep Hartree–Fock's energies, which are often too deep. The rates depend strongly on those levels, so they're rougher than the peak. It's the total over all the ions that a collision gives, but leaves out excitation followed by autoionisation. Orbitals of like energies are listed together. Atoms beyond Ne have that basis uncontracted, and SBKJC core potentials, after Huo and Kim (Chem. Phys. Lett. 319, 576). Ionisation from those cores is left out.", "on_G₀W₀'s_levels": "The same sum, on ωB97X-D3(BJ)'s orbitals in that basis, with their binding energies from PySCF's G₀W₀ (density-fitted, by analytic continuation), and with no level moved. Each estimates a band of the photoelectron spectrum, without spin–orbit coupling, though beyond about 20 eV a real band often breaks up into satellites. Levels that DFT puts deeper than 40 eV only keep DFT's energies, and are marked so. A level's make-up is Löwdin's, in the free atoms' orbitals.", "dipole_and_polarisability": "ωB97M-V without its VV10 term, in PySCF, with all electrons in x2c-TZVPPall and diffuse functions. The polarisability is the electronic part alone, from the dipole in small static fields."}, "checks_against_measurements": ["On 1 measured peak cross section of a transition metal's compound, BEB on Hartree–Fock's levels is off by 0.30 Å² (2.0%), but that is too few to judge. BEB on G₀W₀'s levels is off by 9.7%.", "The rates, and the cross sections away from the peak, aren't checked.", "On 23 measured first photoelectron bands of transition metals' compounds (mostly closed shells), G₀W₀ is off by a mean of 0.25 eV (2.6%) and at most 0.7 eV, which passes the limit of 5% that was set beforehand. Their deeper levels aren't checked.", "On 16 measured polarisabilities (of hydrides, halides, three metallocenes and OsO4), ωB97M-V is off by a mean of 0.31 Å³ (3.6%), which passes the limit of 6% that was set beforehand, as do its trends. It had no case like this one, so this counts as unchecked."], "vertical_ionisation_energy_eV": {"ωB97M-V": 11.02, "PBE0-D3(BJ)": 10.69, "r²SCAN-D4": 10.51, "B2GP-PLYP-D3(BJ)": 10.91, "CCSD(T)": 11.05}, "Hartree–Fock_orbitals_[binding_eV,kinetic_eV,electrons]": [[11.8, 18.6, 2, "moved to the ionisation energy"], [12.1, 18.9, 4], [12.7, 17.4, 2], [13.3, 22.2, 4], [13.8, 21.5, 6], [14.1, 21.5, 2], [14.7, 25.7, 4], [28.3, 14.6, 4], [29.7, 16.1, 4], [44.4, 40.5, 6], [71.8, 27.8, 2]], "BEB_cross_section_Å²": {"12 eV": 0.135, "15 eV": 2.04, "20 eV": 6.6, "30 eV": 12.0, "50 eV": 16.1, "70 eV": 16.7, "100 eV": 16.0, "200 eV": 12.3, "500 eV": 7.05, "1000 eV": 4.23}, "its_peak": {"eV": 68, "Å²": 16.7}, "BEB_rate_coefficient_for_Maxwellian_electrons_m³_per_s": {"kT = 2 eV": {"value": 2.7e-16, "with_the_methods'_highest_and_lowest_ionisation_energies": [2.7e-16, 3e-16]}, "kT = 3 eV": {"value": 2.8e-15, "with_the_methods'_highest_and_lowest_ionisation_energies": [2.8e-15, 3e-15]}, "kT = 5 eV": {"value": 2.2e-14, "with_the_methods'_highest_and_lowest_ionisation_energies": [2.2e-14, 2.2e-14]}, "kT = 10 eV": {"value": 1.2e-13, "with_the_methods'_highest_and_lowest_ionisation_energies": [1.2e-13, 1.2e-13]}}, "on_G₀W₀'s_levels": {"G₀W₀_levels_[binding_eV,kinetic_eV,electrons,make-up]": [[11.3, 19.5, 4, "84% Br 4p"], [11.5, 19.6, 2, "75% Br 4p, 23% Cl 3p"], [11.9, 18.1, 2, "81% Br 4p"], [12.3, 22.1, 2, "80% Cl 3p"], [12.3, 22.3, 2, "54% Br 4p, 42% Cl 3p"], [12.7, 21.5, 2, "69% Br 4p"], [12.9, 21.9, 6, "59% Cl 3p, 21% Br 4p"], [13.6, 26.0, 4, "80% Cl 3p"], [23.9, 14.8, 4, "89% Br 4s"], [24.8, 16.1, 4, "87% Cl 3s"], [38.9, 40.4, 6, "97% Zr 4p"], [63.2, 27.9, 2, "98% Zr 4s", "DFT's"]], "BEB_cross_section_Å²": {"12 eV": 0.262, "15 eV": 3.21, "20 eV": 8.23, "30 eV": 14.3, "50 eV": 18.5, "70 eV": 19.0, "100 eV": 18.0, "200 eV": 13.7, "500 eV": 7.79, "1000 eV": 4.66}, "its_peak": {"eV": 66, "Å²": 19.1}, "BEB_rate_coefficient_for_Maxwellian_electrons_m³_per_s": {"kT = 2 eV": 4e-16, "kT = 3 eV": 3.9e-15, "kT = 5 eV": 2.8e-14, "kT = 10 eV": 1.4e-13}, "agreement": "Its first level, at 11.14 eV, is within 1% of ωB97M-V's vertical ionisation energy without its spin–orbit shift. Its peak is 14% above that on Hartree–Fock's levels, and its rate at kT = 3 eV is 37% above theirs."}, "in_ωB97M-V": {"dipole_moment_D": 0.11, "mean_polarisability_Å³": 16.6}, "atoms_in_ωB97X-D3(BJ)_Å": "Zr 0.000 0.000 0.000; Cl 0.443 -2.108 -0.831; Cl -2.263 0.199 0.416; Br 0.682 1.691 -1.644; Br 1.251 0.343 2.085", "run_times": ["ωB97X-D3(BJ) relaxations of a neutral species, with its vibrations, and its single points in four functionals and with spin–orbit coupling, and its ions at that structure, its Hartree–Fock orbitals and its dipole in small fields, in PySCF (5 atoms): 862 s on 8 vCPUs (AMD EPYC).", "ωB97X-D3(BJ) single points of a neutral and its cation, with the neutral's Hartree–Fock orbitals and G0W0 levels, in PySCF (5 atoms): 143 s on 4 vCPUs (Intel Xeon)."]}